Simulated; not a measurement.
{"formula": "La4Cu2Ag5", "space_group": "P2/m", "property": "plasma frequency and Fermi velocity", "method": {"name": "r²SCAN", "program": "The DFT code and BoltzTraP2 26.3.1", "known_error": "In our tests on 28 metals, its plasma frequencies missed the measured ones by 13% in the median and were mostly too high, most of all in the magnets Fe and FeSn, at 1.7 and 2.6 times the measured."}, "notes": ["BoltzTraP2 interpolated the bands from 1547 irreducible k-points. The sums over the Fermi surface are at 300 K, without spin–orbit coupling. The plasma frequency is Drude's, unscreened. All electrons are taken to have one mean free path λ, which isn't calculated. Correlations that make electrons heavier are left out."], "values": {"plasma_frequency_eV": 3.36, "rms_fermi_velocity_1e5_m_per_s": 3.84, "resistivity_times_mean_free_path_1e-16_ohm_m2": 17.6, "lowest_plasma_frequency_eV": 3.08, "highest_plasma_frequency_eV": 3.7, "resistivity_times_mean_free_path_along_best_axis_1e-16_ohm_m2": 15.5, "resistivity_times_mean_free_path_along_worst_axis_1e-16_ohm_m2": 20.2}, "structure": {"cell": {"a": 7.56, "b": 4.088, "c": 8.775, "beta": 90.01}, "sites": [["La", "2m", 0.2503, 0, 0.6146], ["La", "2m", 0.2853, 0, 0.1449], ["Cu", "2n", 0.4331, 0.5, 0.3754], ["Ag", "1b", 0, 0.5, 0], ["Ag", "2n", 0.0801, 0.5, 0.3537], ["Ag", "2n", 0.3672, 0.5, 0.8764]], "relaxed_in": "r²SCAN", "starting_structure": "a calculated one from the Alexandria database"}, "ground_state": {"method": "r²SCAN", "program": "dft", "energy_above_hull_meV_per_atom": 56, "magnetic_order": "none"}, "notes_on_the_results": {"notes": ["The plasma frequency is 3.70 eV at 8° from the normal to the ab plane, 3.26 along b and 3.08 at 8° from a, with a root mean square of 3.36. On their own k-mesh, these sums have 0.72 states per eV and atom at the Fermi level.", "The resistivity times λ is 15.5 × 10⁻¹⁶ Ω m² at 4° from the normal to the ab plane, 17.9 along b and 20.2 at 4° from a, with a harmonic mean of 17.6."]}, "run_times": {"this_property": ["r²SCAN single point with band energies, 8 runs (11 atoms, 168 k-points): from 15 s (bands at 80 k-points) to 58 s (bands at 773 k-points) on 16 vCPUs (AMD EPYC), summing to 4.2 min.", "BoltzTraP2, band interpolation and Boltzmann transport, 4 runs (11 atoms, 9 bands): from 2 s (80 irreducible k-points) to 10 s (1,547 irreducible k-points) on 4 vCPUs (AMD EPYC), summing to 19 s.", "Together these used 68 vCPU-minutes."]}}